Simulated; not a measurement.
{"material": "P6₃/mmc Co(0001) on Pm-3m ErMg(110)", "family": "joints between two conductors", "design": {"substrate": "ErMg", "film": "Co", "fit": 1}, "method": "One abrupt interface between two stoichiometric slabs in vacuum, at 0 K, with the film strained to the substrate. Indices are on the axes of each space group's standard setting. Each crystal was relaxed beforehand in r²SCAN+rVV10 in VASP. The learned potential PET-MAD ranked its faces and endings, and with D3 chose the arrangement, and but for magnetic metals and some other magnets set the film's thinning and inner displacements and each slab's far face, which DFT holds as they are. r²SCAN+rVV10 in our DFT code (PAW, 480 eV, dipole correction) relaxed up to 6 Å on each side of the interface, and the same atoms of each slab alone, for up to three pairs of endings. The values are those of the pair with the highest work of separation less the cost of its two cuts, which is the potential's less what the bare slabs gain in DFT.", "check_against_measurements": {"summary": "The works were compared with published values for 30 pairs. The 6 pairs of solid elements, whose values rest on estimated surface energies, were 0.27 J/m² off (root mean square), but the 24 of a metal on a carbide, nitride or boride, mostly measured as liquid drops and then raised by 28% (the median by which the solid metals' calculated surface energies exceed their liquids' measured surface tensions), were 1.3 J/m² too high on average, and their differences hardly beat predicting none (1.15 against 1.26 J/m²). The work functions of 41 faces, nearly all of elements, were 0.31 eV off, and 0.11 eV too low on average. Works between other compounds, and the distance, are unchecked. About a fifth of the library was added after this comparison: most of its magnets, ordered alloys and semimetals, every crystal of over 24 atoms, and those with Pr, Nd or a noble gas.", "properties": {"work of separation": {"bar": "missed, with an error in a change of 1.18 J/m², against a bar of 0.45 and 1.44 for predicting no change", "least_change_taken_as_resolved": "1.45 J/m²"}, "contact potential": {"bar": "missed, with an error in a change of 0.41 eV, against a bar of 0.30 and 0.82 for predicting no change", "least_change_taken_as_resolved": "0.45 eV"}}}, "known_limit": "Where our DFT code holds a lanthanide's 4f shell in the core, it uses pslibrary's PAW files with an added f projector. That projector was set by agreement with VASP, so a repeat in VASP isn't wholly independent.", "warnings": ["The 4f electrons of Er are held in the core, as for a trivalent atom, by pslibrary's PAW files with an added f projector that was set by agreement with VASP.", "Nothing tests how far the two crystals would react in time, or whether this interface could be grown. Other faces, endings or oxygen contents can give very different values."], "substrate": {"formula": "ErMg", "space_group": "Pm-3m", "lattice_lengths_A": [3.749, 3.749, 3.749], "face": "(110)", "cells_in_the_ending": 1, "outer_planes_before_relaxing": "ErMg, ErMg at 2.7 Å", "on_the_relaxed_bare_face": "each element's outermost atom lies at a depth of 0.0 Å for Mg and 0.3 Å for Er", "bare_work_function_eV": 3.82}, "film": {"formula": "Co", "space_group": "P6_3/mmc", "lattice_lengths_A": [2.466, 2.466, 4.003], "face": "(0001)", "cells_in_the_ending": 1, "outer_planes_before_relaxing": "Co, Co at 2.0 Å", "note": "The lattice lengths are the unstrained crystal's, and the bare levels the strained film's.", "bare_work_function_eV": 5.06}, "fit": "15 cells of Co(0001) on 4 of ErMg(110), with [11-20] along [001], in 79.5 Å² and 130 atoms; the film is strained by +1.3% and −0.7% in the plane and −0.3% along its normal", "values": {"work_of_separation_J_per_m2": 3.32, "shortest_distance_across_A": 2.51, "contact_potential_eV": 1.24}, "standard_errors": {}, "definitions": {"work_of_separation_J_per_m2": "The energy to part the interface into two relaxed slabs, with the film still strained.", "shortest_distance_across_A": "The shortest distance between an atom of the substrate and one of the film.", "contact_potential_eV": "The film's work function less the substrate's, on the bare faces that join."}, "search": ["the learned potential PET-MAD, with D3's dispersion, relaxed 32 placings, and has a work of separation of 4.00 J/m² for this one", "ErMg ends, before relaxing and in one cell of its face, in ErMg, ErMg at 2.7 Å", "Co ends, before relaxing and in one cell of its face, in Co, Co at 2.0 Å", "the potential has no spin, and was given Y in place of Er and Ni in place of Co", "in the search, ferromagnetic Co kept its bulk's structure throughout"], "other_endings": [], "bonding": "shortest distance across 2.51 Å (Co–Er, the film's atom first); contacts within 1.17 times their covalent radii and 0.7 Å of both atoms' shortest: Co–Er 17.6 per nm² at 2.51–3.33 Å, Co–Mg 15.1 per nm² at 2.55–3.08 Å", "structure": {"cell_A": [[-7.497, 0.0, 0.0], [-3.749, -10.602, 0.0], [0.0, 0.0, 38.4]], "symbols": "Er Mg Er Mg Er Mg Er Mg Er Mg Er Mg Er Mg Er Mg Er Mg Er Mg Er Mg Er Mg Er Mg Er Mg Er Mg Er Mg Er Mg Er Mg Er Mg Er Mg Co Co Co Co Co Co Co Co Co Co Co Co Co Co Co Co Co Co Co Co Co Co Co Co Co Co Co Co Co Co Co Co Co Co Co Co Co Co Co Co Co Co Co Co Co Co Co Co Co Co Co Co Co Co Co Co Co Co Co Co Co Co Co Co Co Co Co Co Co Co Co Co Co Co Co Co Co Co Co Co Co Co Co Co Co Co Co Co Co Co", "substrate_atoms": 40, "positions_from_the_learned_potential_A": [[-7.5, -5.31, 7.82], [-5.62, -2.66, 7.67], [-7.5, -2.65, 10.36], [-5.62, -5.3, 10.44], [-7.5, -5.3, 13.09], [-5.62, -2.65, 13.09], [-7.49, -2.65, 15.76], [-5.6, -5.29, 15.76], [-7.47, -5.31, 18.47], [-5.53, -2.62, 18.56], [-3.75, -5.31, 7.82], [-1.88, -2.66, 7.67], [-3.75, -2.65, 10.36], [-9.37, -5.3, 10.44], [-3.75, -5.3, 13.09], [-1.87, -2.65, 13.09], [-3.76, -2.64, 15.74], [-1.89, -5.29, 15.77], [-3.77, -5.31, 18.53], [-1.97, -2.59, 18.49], [-3.75, -0.01, 7.82], [-5.62, -7.96, 7.67], [-7.5, -7.95, 10.36], [-5.62, -10.6, 10.44], [-3.75, 0.0, 13.09], [-5.62, -7.95, 13.09], [-7.49, -7.94, 15.76], [-5.62, -10.6, 15.79], [-7.48, -10.57, 18.53], [-5.53, -7.98, 18.56], [-7.5, -0.01, 7.82], [-9.37, -7.96, 7.67], [-3.75, -7.95, 10.36], [-9.37, -10.6, 10.44], [0.0, 0.0, 13.09], [-9.37, -7.95, 13.09], [-3.76, -7.96, 15.74], [-9.36, -10.59, 15.79], [-7.49, -0.03, 18.53], [-9.47, -8.02, 18.5], [-4.04, -1.73, 30.73], [-2.79, -1.03, 28.74], [-4.04, -1.73, 26.74], [-2.79, -1.03, 24.75], [-4.04, -1.73, 22.75], [-2.79, -1.03, 20.76], [-5.29, -3.85, 30.73], [-4.04, -3.15, 28.74], [-5.29, -3.85, 26.74], [-4.04, -3.15, 24.75], [-5.29, -3.85, 22.75], [-4.04, -3.15, 20.76], [-6.54, -5.98, 30.73], [-5.29, -5.27, 28.74], [-6.54, -5.98, 26.74], [-5.29, -5.27, 24.75], [-6.54, -5.98, 22.75], [-5.29, -5.27, 20.76], [-7.79, -8.1, 30.73], [-6.54, -7.39, 28.74], [-7.79, -8.1, 26.74], [-6.54, -7.39, 24.75], [-7.79, -8.1, 22.75], [-6.54, -7.39, 20.76], [-9.04, -10.22, 30.73], [-7.79, -9.51, 28.74], [-9.04, -10.22, 26.74], [-7.79, -9.51, 24.75], [-9.04, -10.22, 22.75], [-7.79, -9.51, 20.76], [-1.54, -1.73, 30.73], [-7.79, -1.03, 28.74], [-1.54, -1.73, 26.74], [-7.79, -1.03, 24.75], [-1.54, -1.73, 22.75], [-7.79, -1.03, 20.76], [-2.79, -3.85, 30.73], [-1.54, -3.15, 28.74], [-2.79, -3.85, 26.74], [-1.54, -3.15, 24.75], [-2.79, -3.85, 22.75], [-1.54, -3.15, 20.76], [-4.04, -5.98, 30.73], [-2.79, -5.27, 28.74], [-4.04, -5.98, 26.74], [-2.79, -5.27, 24.75], [-4.04, -5.98, 22.75], [-2.79, -5.27, 20.76], [-5.29, -8.1, 30.73], [-4.04, -7.39, 28.74], [-5.29, -8.1, 26.74], [-4.04, -7.39, 24.75], [-5.29, -8.1, 22.75], [-4.04, -7.39, 20.76], [-6.54, -10.22, 30.73], [-5.29, -9.51, 28.74], [-6.54, -10.22, 26.74], [-5.29, -9.51, 24.75], [-6.54, -10.22, 22.75], [-5.29, -9.51, 20.76], [-6.54, -1.73, 30.73], [-5.29, -1.03, 28.74], [-6.54, -1.73, 26.74], [-5.29, -1.03, 24.75], [-6.54, -1.73, 22.75], [-5.29, -1.03, 20.76], [-7.79, -3.85, 30.73], [-6.54, -3.15, 28.74], [-7.79, -3.85, 26.74], [-6.54, -3.15, 24.75], [-7.79, -3.85, 22.75], [-6.54, -3.15, 20.76], [-9.04, -5.98, 30.73], [-7.79, -5.27, 28.74], [-9.04, -5.98, 26.74], [-7.79, -5.27, 24.75], [-9.04, -5.98, 22.75], [-7.79, -5.27, 20.76], [-10.29, -8.1, 30.73], [-9.04, -7.39, 28.74], [-10.29, -8.1, 26.74], [-9.04, -7.39, 24.75], [-10.29, -8.1, 22.75], [-9.04, -7.39, 20.76], [-4.04, -10.22, 30.73], [-10.29, -9.51, 28.74], [-4.04, -10.22, 26.74], [-10.29, -9.51, 24.75], [-4.04, -10.22, 22.75], [-10.29, -9.51, 20.76]], "relaxed_positions_A": [[-7.5, -5.31, 7.82], [-5.62, -2.66, 7.67], [-7.5, -2.65, 10.36], [-5.62, -5.3, 10.44], [-7.5, -5.3, 13.09], [-5.62, -2.65, 13.09], [-7.51, -2.66, 15.75], [-5.63, -5.3, 15.75], [-7.5, -5.3, 18.47], [-5.54, -2.63, 18.43], [-3.75, -5.31, 7.82], [-1.88, -2.66, 7.67], [-3.75, -2.65, 10.36], [-9.37, -5.3, 10.44], [-3.75, -5.3, 13.09], [-1.87, -2.65, 13.09], [-3.75, -2.64, 15.71], [-1.88, -5.3, 15.76], [-3.78, -5.29, 18.42], [-1.99, -2.6, 18.44], [-3.75, -0.01, 7.82], [-5.62, -7.96, 7.67], [-7.5, -7.95, 10.36], [-5.62, -10.6, 10.44], [-3.75, 0.0, 13.09], [-5.62, -7.95, 13.09], [-7.5, -7.94, 15.75], [-5.63, -10.6, 15.75], [-7.51, -10.57, 18.44], [-5.55, -7.96, 18.43], [-7.5, -0.01, 7.82], [-9.37, -7.96, 7.67], [-3.75, -7.95, 10.36], [-9.37, -10.6, 10.44], [0.0, 0.0, 13.09], [-9.37, -7.95, 13.09], [-3.75, -7.95, 15.72], [-9.38, -10.59, 15.75], [-7.52, -0.03, 18.44], [-9.47, -8.0, 18.44], [-4.03, -1.73, 30.74], [-2.78, -1.02, 28.75], [-4.03, -1.73, 26.75], [-2.79, -1.04, 24.78], [-4.04, -1.72, 22.68], [-2.74, -1.05, 20.74], [-5.28, -3.85, 30.74], [-4.03, -3.14, 28.75], [-5.28, -3.85, 26.75], [-4.04, -3.15, 24.78], [-5.27, -3.84, 22.69], [-4.0, -3.15, 20.66], [-6.53, -5.97, 30.74], [-5.28, -5.26, 28.75], [-6.53, -5.97, 26.75], [-5.28, -5.27, 24.79], [-6.5, -5.96, 22.77], [-5.32, -5.29, 20.69], [-7.78, -8.09, 30.74], [-6.53, -7.38, 28.75], [-7.78, -8.09, 26.75], [-6.53, -7.4, 24.79], [-7.77, -8.07, 22.77], [-6.57, -7.38, 20.78], [-9.03, -10.21, 30.74], [-7.78, -9.5, 28.75], [-9.03, -10.21, 26.75], [-7.78, -9.53, 24.79], [-9.03, -10.21, 22.72], [-7.8, -9.44, 20.81], [-1.53, -1.73, 30.74], [-7.78, -1.02, 28.75], [-1.53, -1.73, 26.75], [-7.78, -1.04, 24.78], [-1.56, -1.7, 22.76], [-7.79, -1.1, 20.82], [-2.78, -3.85, 30.74], [-1.53, -3.14, 28.75], [-2.78, -3.85, 26.75], [-1.54, -3.16, 24.8], [-2.82, -3.83, 22.74], [-1.51, -3.21, 20.87], [-4.03, -5.97, 30.74], [-2.78, -5.26, 28.75], [-4.03, -5.97, 26.75], [-2.8, -5.28, 24.8], [-4.04, -5.97, 22.68], [-2.71, -5.28, 20.81], [-5.28, -8.09, 30.74], [-4.03, -7.38, 28.75], [-5.28, -8.09, 26.75], [-4.04, -7.4, 24.77], [-5.27, -8.09, 22.69], [-4.01, -7.42, 20.67], [-6.53, -10.21, 30.74], [-5.28, -9.5, 28.75], [-6.53, -10.21, 26.75], [-5.28, -9.52, 24.77], [-6.54, -10.2, 22.71], [-5.3, -9.54, 20.7], [-6.53, -1.73, 30.74], [-5.28, -1.02, 28.75], [-6.53, -1.73, 26.75], [-5.28, -1.04, 24.78], [-6.51, -1.71, 22.72], [-5.31, -1.02, 20.7], [-7.78, -3.85, 30.74], [-6.53, -3.14, 28.75], [-7.78, -3.85, 26.75], [-6.52, -3.16, 24.8], [-7.76, -3.81, 22.8], [-6.57, -3.18, 20.77], [-9.03, -5.97, 30.74], [-7.78, -5.26, 28.75], [-9.03, -5.97, 26.75], [-7.78, -5.29, 24.81], [-9.06, -5.96, 22.82], [-7.79, -5.27, 20.97], [-10.28, -8.09, 30.74], [-9.03, -7.38, 28.75], [-10.28, -8.09, 26.75], [-9.04, -7.41, 24.8], [-10.29, -8.09, 22.72], [-9.01, -7.33, 20.86], [-4.03, -10.21, 30.74], [-10.28, -9.5, 28.75], [-4.03, -10.21, 26.75], [-10.28, -9.52, 24.78], [-4.03, -10.19, 22.7], [-10.25, -9.5, 20.74]], "largest_force_eV_per_A": 0.05}, "run_times": ["structure search with the learned potential PET-MAD and D3 (130 atoms): 110 s on 16 vCPUs (AMD EPYC).", "r²SCAN+rVV10 relaxation of a slab in our DFT code (130 atoms): 4,650 s on 16 vCPUs (AMD EPYC).", "r²SCAN+rVV10 relaxation of a slab in our DFT code, 3 runs (40 to 130 atoms): 49 to 539 s each on 16 vCPUs (AMD EPYC).", "r²SCAN+rVV10 single point of a slab in our DFT code (130 atoms): 6,499 s on 60 vCPUs (AMD EPYC).", "r²SCAN+rVV10 single point of a slab in our DFT code, 2 runs (40 to 90 atoms): 135 to 198 s each on 16 vCPUs (AMD EPYC)."]}